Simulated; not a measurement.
{"formula": "C", "crystal": "diamond", "space_group": "Fd-3m", "property": "how much a point defect lowers the lattice thermal conductivity", "of": {"defect": "Pt on C's site", "site": "8a (0.125, 0.125, 0.125)", "charge": 2, "unpaired_electrons": 0, "guest's_distance_from_that_site_in_r²SCAN_Å": 0.01, "masses_amu": {"Pt": 195.1, "C": 12.0}, "1e20_per_cm3_as_percent_of_the_atoms": 0.056}, "series": ["Defects on C's site in diamond, at a charge of +2, as scatterers of heat", "Pt on C's site in diamond, at each charge, as a scatterer of heat", "Pt on C's site in different crystals, at a charge of +2, as a scatterer of heat"], "method": {"programs": "VASP 6.6.1 for the forces, phono3py 4.13 for three-phonon scattering and the Boltzmann equation, FourPhonon 1.3 for four-phonon scattering, and our own scripts for the sum over the three lowest branches, isotope scattering (by Tamura's formula), relaxations, force constants and T-matrix", "steps": ["The defect's spin and starting structure were taken from a separate search of ours in VASP, among several structures. By that search's energies in r²SCAN, set against HSE06's band edges, this is its stable charge for Fermi levels from 0 to 1.39 eV above the valence-band top, in a gap of 5.3 eV.", "It was relaxed in r²SCAN in supercells of 64 and 216 sites, and from r²SCAN's structure in HSE06 and in PBEsol in 64, each at that method's own lattice constants, in a uniform background charge. Since one k-point can distort a defect in the small supercell, r²SCAN relaxed it there with 4 symmetric ones, and the force that one alone then leaves was taken out of the other two methods' relaxations. Its distances and stretching constants are given for the large supercell in r²SCAN, and for the small one in the other two.", "In each of those, force constants were calculated for the guest and its first neighbours, and for any far-moved or spin-bearing atoms and their neighbours, by moves of ±0.02 Å, with symmetry used for equivalent atoms. In r²SCAN's small supercell that was done for the nearest 17 atoms, out to about the second neighbours, and every method takes the outer ones' part from there. HSE06 and PBEsol take the change from the small supercell to the large one from r²SCAN. Further out, to about 7 Å, the change in the force constants comes from the defect's strain and the pure crystal's third-order constants.", "Each phonon's rate of scattering is the T-matrix's, which holds to all orders for one defect in an endless crystal (after Mingo and others, 2010). It's averaged over the defect's orientations, multiplied by the concentration, and added to the phonon's other rates. A rate that is given for a frequency is a weighted mean over the phonons within about 12% of it, each scaled to it as the fourth power (or within about 20% and as the square, for the pure crystal's). So near a sharp resonance it can be far from the rate at that very frequency. Mass and bonds interfere, so their separate parts don't add up to the whole. A resonance here is a frequency at which one scattering channel's phase shift rises through an odd multiple of π/2, where that channel scatters as strongly as it can. It may be sharp or very broad, and is counted only if the shift goes on by at least 0.1π before it falls back. The shifts are found with the crystal's spectrum smoothed over about 0.2% of its highest frequency, so a resonance that needs a sharper feature of that spectrum, such as a flat band's edge, isn't counted. In 200 tests on coarser grids of frequencies and wavevectors, 96% gave the same result within 3%. In the others the lowest resonance moved by up to 60%, or was found on only one grid.", "The pure crystal was relaxed in each method, at 0 K and with no thermal expansion. HSE06's was relaxed in r²SCAN with the hybrid's change in the forces and stress added, as found in a supercell of 64 atoms.", "Its harmonic force constants come from moving each atom by ±0.02 Å, in r²SCAN in a supercell of 216 atoms. HSE06's and PBEsol's are those, plus the method's own difference from r²SCAN in 64 atoms. Each supercell has one k-point, away from Γ, and a cutoff of 420 eV.", "Its third- and fourth-order constants were fitted to the forces in small, randomly shaken supercells, in r²SCAN and in PBEsol. HSE06 has no fit of its own. It takes r²SCAN's, with the third order multiplied by 1.06, the ratio of the two methods' cubic forces in one shaken supercell.", "The conductivity is the lattice's alone, with three-phonon, four-phonon and natural isotope scattering, and is a mean over directions unless one is named. Relaxation times were summed over a mesh of 29,791 wavevectors, except in the three lowest branches, which our own script summed over 6,000 distinct ones that crowd towards Γ. There the three- and four-phonon rates are interpolated, with the three-phonon ones near Γ calculated on meshes two and four times as fine. For longer waves than were calculated, both are taken to fall as the square of the frequency. What the full solution of the Boltzmann equation adds to the relaxation times' result was taken from a mesh of 9,261 wavevectors, and the tunnelling between branches was added."], "known_error": "This method missed our pass mark against measurements at 300 K. For 11 impurities that give few free carriers, r²SCAN's added thermal resistivity is typically off by a factor of 1.6, either way, where the mark was 1.5. The worst three are off by 2.5 to 3, and the conductivity itself typically by 22%. Of 21 pairs of their samples that differ clearly, 15 are in the right order. A twelfth impurity gave no result. It's much worse for dopants that give free carriers. For five in Si, 3C-SiC and GaN, the measured added resistivity is typically four times r²SCAN's, and can be far more, probably because the carriers' own scattering is left out. So these values aren't those of a crystal with that many free carriers. The change in the force constants is cut off beyond the nearest atoms, in every method alike. Against r²SCAN's own forces for a frozen sound wave, on ten dopants, that put the bonds' part of the scattering off by about 10% in the middle of the acoustic band, and by a typical factor of 1.5 (2.7 at worst) at the lowest frequencies tested, either way. Against published calculations of 12 defects, r²SCAN's added resistivity is within 40% for nine. For three shallow dopants it's about two to four times smaller than theirs, which we haven't explained."}, "results": {"r²SCAN": {"mean_conductivity_at_300_K_without_free_carriers_W_per_m_K": {"pure": 2250, "1e17 per cm³": 2220, "1e18 per cm³": 2070, "1e19 per cm³": 1460, "1e20 per cm³": 476, "1e21 per cm³": 92.3}, "defects_per_cm3_that_lower_it_by": {"a tenth": 1.3e+18, "half": 2.1e+19}, "with_1e20_defects_per_cm3": {"fall_at_300_K_percent": 79, "added_thermal_resistivity_at_300_K_m_K_per_kW": 1.7, "conductivity_at_300_K_with_part_of_the_scattering_W_per_m_K": {"the change of mass alone": 487, "the change of the bonds alone": 887}, "other_conductivities_W_per_m_K": {"at 200 K": {"pure": 4770, "with_defects": 491}, "at 400 K": {"pure": 1540, "with_defects": 468}, "at 600 K": {"pure": 964, "with_defects": 421}, "with boundaries that limit free paths to 20 nm, at 300 K": {"pure": 77.9, "with_defects": 63.6}, "with boundaries that limit free paths to 100 nm, at 300 K": {"pure": 314, "with_defects": 177}, "with boundaries that limit free paths to 1000 nm, at 300 K": {"pure": 1220, "with_defects": 341}}, "below_which_half_of_the_heat_is_carried_by_relaxation_times_at_300_K": {"frequency_THz": {"pure": 14}, "free_path_nm": {"pure": 500}}, "mean_scattering_rates_of_phonons_at_300_K_per_ns": {"4 THz": {"by_the_defects": 120, "by_their_mass_alone": 33, "by_their_bonds_alone": 0.15, "in_the_pure_crystal": 4.3}, "6 THz": {"by_the_defects": 170, "by_their_mass_alone": 1600, "by_their_bonds_alone": 0.82, "in_the_pure_crystal": 8.7}, "8 THz": {"by_the_defects": 52, "by_their_mass_alone": 210, "by_their_bonds_alone": 2.9, "in_the_pure_crystal": 13}, "12 THz": {"by_the_defects": 42, "by_their_mass_alone": 73, "by_their_bonds_alone": 33, "in_the_pure_crystal": 19}, "16 THz": {"by_the_defects": 87, "by_their_mass_alone": 53, "by_their_bonds_alone": 170, "in_the_pure_crystal": 21}, "24 THz": {"by_the_defects": 110, "by_their_mass_alone": 76, "by_their_bonds_alone": 98, "in_the_pure_crystal": 40}}}, "lowest_resonance": {"frequency_THz": 4.8}, "the_guest's_neighbours": [{"to": "4 C", "distance_Å": 1.85, "stretching_constant_eV_per_Å2": 28.6}], "C's_neighbours_in_the_pure_crystal": [{"to": "4 C", "distance_Å": 1.54, "stretching_constant_eV_per_Å2": 13.8}], "principal_stiffnesses_against_moving_that_atom_alone_eV_per_Å2": {"Pt": [48.4, 48.4, 48.4], "C in the pure crystal": [46.2, 46.2, 46.2]}}, "HSE06": {"mean_conductivity_at_300_K_without_free_carriers_W_per_m_K": {"pure": 2510, "1e17 per cm³": 2470, "1e18 per cm³": 2290, "1e19 per cm³": 1600, "1e20 per cm³": 513, "1e21 per cm³": 98.4}, "defects_per_cm3_that_lower_it_by": {"a tenth": 1.2e+18, "half": 2e+19}, "with_1e20_defects_per_cm3": {"fall_at_300_K_percent": 80, "added_thermal_resistivity_at_300_K_m_K_per_kW": 1.6, "conductivity_at_300_K_with_part_of_the_scattering_W_per_m_K": {"the change of mass alone": 510, "the change of the bonds alone": 983}, "other_conductivities_W_per_m_K": {"at 200 K": {"pure": 5440, "with_defects": 528}, "at 400 K": {"pure": 1700, "with_defects": 505}, "at 600 K": {"pure": 1060, "with_defects": 458}, "with boundaries that limit free paths to 20 nm, at 300 K": {"pure": 79.3, "with_defects": 65.0}, "with boundaries that limit free paths to 100 nm, at 300 K": {"pure": 323, "with_defects": 183}, "with boundaries that limit free paths to 1000 nm, at 300 K": {"pure": 1300, "with_defects": 361}}, "below_which_half_of_the_heat_is_carried_by_relaxation_times_at_300_K": {"frequency_THz": {"pure": 14}, "free_path_nm": {"pure": 580}}, "mean_scattering_rates_of_phonons_at_300_K_per_ns": {"4 THz": {"by_the_defects": 150, "by_their_mass_alone": 30, "by_their_bonds_alone": 0.16, "in_the_pure_crystal": 3.3}, "6 THz": {"by_the_defects": 140, "by_their_mass_alone": 1600, "by_their_bonds_alone": 0.87, "in_the_pure_crystal": 6.9}, "8 THz": {"by_the_defects": 46, "by_their_mass_alone": 230, "by_their_bonds_alone": 3.2, "in_the_pure_crystal": 11}, "12 THz": {"by_the_defects": 40, "by_their_mass_alone": 76, "by_their_bonds_alone": 42, "in_the_pure_crystal": 17}, "16 THz": {"by_the_defects": 86, "by_their_mass_alone": 55, "by_their_bonds_alone": 160, "in_the_pure_crystal": 19}, "24 THz": {"by_the_defects": 110, "by_their_mass_alone": 75, "by_their_bonds_alone": 100, "in_the_pure_crystal": 38}}}, "lowest_resonance": {"frequency_THz": 4.7}, "the_guest's_neighbours": [{"to": "4 C", "distance_Å": 1.84, "stretching_constant_eV_per_Å2": 31.0}], "C's_neighbours_in_the_pure_crystal": [{"to": "4 C", "distance_Å": 1.53, "stretching_constant_eV_per_Å2": 15.6}], "principal_stiffnesses_against_moving_that_atom_alone_eV_per_Å2": {"Pt": [48.6, 48.6, 48.6], "C in the pure crystal": [48.9, 48.9, 48.9]}}, "PBEsol": {"mean_conductivity_at_300_K_without_free_carriers_W_per_m_K": {"pure": 2220, "1e17 per cm³": 2190, "1e18 per cm³": 2040, "1e19 per cm³": 1450, "1e20 per cm³": 480, "1e21 per cm³": 92.8}, "defects_per_cm3_that_lower_it_by": {"a tenth": 1.3e+18, "half": 2.1e+19}, "with_1e20_defects_per_cm3": {"fall_at_300_K_percent": 78, "added_thermal_resistivity_at_300_K_m_K_per_kW": 1.6, "conductivity_at_300_K_with_part_of_the_scattering_W_per_m_K": {"the change of mass alone": 486, "the change of the bonds alone": 882}, "other_conductivities_W_per_m_K": {"at 200 K": {"pure": 4770, "with_defects": 501}, "at 400 K": {"pure": 1510, "with_defects": 468}, "at 600 K": {"pure": 934, "with_defects": 417}, "with boundaries that limit free paths to 20 nm, at 300 K": {"pure": 79.5, "with_defects": 64.9}, "with boundaries that limit free paths to 100 nm, at 300 K": {"pure": 319, "with_defects": 180}, "with boundaries that limit free paths to 1000 nm, at 300 K": {"pure": 1210, "with_defects": 347}}, "below_which_half_of_the_heat_is_carried_by_relaxation_times_at_300_K": {"frequency_THz": {"pure": 14}, "free_path_nm": {"pure": 490}}, "mean_scattering_rates_of_phonons_at_300_K_per_ns": {"4 THz": {"by_the_defects": 240, "by_their_mass_alone": 38, "by_their_bonds_alone": 0.18, "in_the_pure_crystal": 4.1}, "6 THz": {"by_the_defects": 110, "by_their_mass_alone": 1500, "by_their_bonds_alone": 0.95, "in_the_pure_crystal": 8.2}, "8 THz": {"by_the_defects": 43, "by_their_mass_alone": 190, "by_their_bonds_alone": 3.5, "in_the_pure_crystal": 13}, "12 THz": {"by_the_defects": 41, "by_their_mass_alone": 69, "by_their_bonds_alone": 51, "in_the_pure_crystal": 19}, "16 THz": {"by_the_defects": 100, "by_their_mass_alone": 54, "by_their_bonds_alone": 150, "in_the_pure_crystal": 22}, "24 THz": {"by_the_defects": 110, "by_their_mass_alone": 80, "by_their_bonds_alone": 91, "in_the_pure_crystal": 42}}}, "lowest_resonance": {"frequency_THz": 4.6}, "the_guest's_neighbours": [{"to": "4 C", "distance_Å": 1.85, "stretching_constant_eV_per_Å2": 29.6}], "C's_neighbours_in_the_pure_crystal": [{"to": "4 C", "distance_Å": 1.54, "stretching_constant_eV_per_Å2": 14.2}], "principal_stiffnesses_against_moving_that_atom_alone_eV_per_Å2": {"Pt": [46.5, 46.5, 46.5], "C in the pure crystal": [45.1, 45.1, 45.1]}}}, "agreement": "At 300 K, 1e20 of these defects per cm³ lower the mean conductivity by 79% in r²SCAN, 80% in HSE06 and 78% in PBEsol. So the methods agree closely on the added resistivity, whose largest value is 1.07 times the smallest. Beside that of the C that it replaces, the guest's mean stiffness is 5% higher in r²SCAN, 1% lower in HSE06 and 3% higher in PBEsol. In every method the change of mass alone scatters more than that of the bonds. The lowest resonance is at 4.8 THz in r²SCAN, 4.7 THz in HSE06 and 4.6 THz in PBEsol.", "structure": {"host": {"cell_in_Å": {"r²SCAN": {"a": 3.561}, "HSE06": {"a": 3.543}, "PBEsol": {"a": 3.555}}, "sites_in_r²SCAN": [["C", "8a", 0.125, 0.125, 0.125]], "origin_choice": 2, "starting_structure": "a measured one from the Crystallography Open Database"}, "the_guest's_place_in_r²SCAN_as_fractions_of_the_cell": [0.126, 0.124, 0.124], "nearby_atoms_in_r²SCAN_in_Å_from_the_guest_with_x_along_a_and_y_in_the_plane_of_a_and_b": [["Pt", 0.0, 0.0, 0.0], ["C", 1.07, -1.07, 1.08], ["C", 1.07, 1.08, -1.07], ["C", -1.07, 1.07, 1.07], ["C", -1.08, -1.07, -1.07], ["C", -0.02, -1.82, -1.82], ["C", -1.83, -1.82, 0.0], ["C", 1.82, 1.83, 0.0], ["C", 1.82, 0.02, -1.82], ["C", 0.0, 1.83, -1.82], ["C", -1.83, 0.0, -1.82], ["C", 0.0, -1.82, 1.83], ["C", 1.82, -1.82, 0.02], ["C", 1.82, 0.0, 1.83], ["C", -0.02, 1.83, 1.83], ["C", -1.83, 0.02, 1.83], ["C", -1.83, 1.83, 0.02]]}, "notes": {"on all the methods": ["These values are for this defect alone, spread at random, with no clusters or precipitates. The higher concentrations may be far more than the crystal can dissolve.", "A charged defect comes with free carriers or with other defects that balance its charge, and their own scattering is left out, as is any heat that carriers conduct. For a shallow dopant, the free carriers can scatter more than the dopant does.", "Spin–orbit coupling is left out.", "In r²SCAN, the added resistivity at 1e20 per cm³ changes by 0.93% without the finest mesh of wavevectors, by relaxation times, and by 1.4% if the second neighbours' own force constants come from the strain alone.", "In the small supercell, one k-point leaves a force of up to 0.37 eV/Å in r²SCAN on the structure that was relaxed with several. So the defect feels its periodic images strongly there, and the other methods' differences from r²SCAN are less sure.", "The pure crystal's own force constants and scattering rates were calculated once beforehand, in 65 core-hours, which the runs below leave out.", "VASP prints its BRMIX warning once in a charged cell's first, rough run, since that starts from neutral atoms' density. That one is harmless."]}, "run_times": ["r²SCAN relaxation in VASP (64 atoms): 158 s on 32 vCPUs (Intel Xeon).", "r²SCAN relaxation in VASP, 2 runs (64 to 216 atoms): 29 to 366 s each on 16 vCPUs (AMD EPYC, Intel Xeon).", "r²SCAN force constants in VASP, 2 runs (64 to 216 atoms): 413 to 1,008 s each on 16 vCPUs (Intel Xeon).", "the change in the force constants, and the supercell's stability, 4 runs: 2 to 3 s each on 4 vCPUs (AMD EPYC, Intel Xeon).", "the change in the force constants, matched between the supercells, 3 runs: 1 to 2 s each on 4 vCPUs (Intel Xeon).", "the T-matrix, and the Boltzmann equation in phono3py, 3 runs: 311 to 339 s each on 16 vCPUs (Intel Xeon).", "the scattering's phase shifts, for any resonances, 3 runs: 90 to 131 s each on 16 vCPUs (AMD EPYC, Intel Xeon).", "HSE06 relaxation in VASP (64 atoms): 139 s on 16 vCPUs (AMD EPYC).", "HSE06 force constants in VASP (64 atoms): 902 s on 16 vCPUs (AMD EPYC).", "PBEsol relaxation in VASP (64 atoms): 42 s on 16 vCPUs (AMD EPYC).", "PBEsol force constants in VASP (64 atoms): 130 s on 16 vCPUs (Intel Xeon)."]}